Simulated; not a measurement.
{"formula": "Ni5Al3Si2", "space_group": "Cmcm", "property": "electric field gradients and quadrupole couplings", "method": {"name": "r²SCAN", "program": "our DFT code", "known_error": "In our tests on 74 crystals, 83 quadrupole couplings of various elements lay typically 10% from the measured ones, and within 25% four times in five, though small ones can be far off."}, "notes": ["The gradients are for atoms at rest. Vzz is the tensor's principal value of largest size. A coupling is the size of eQVzz/h, for the isotope's tabulated quadrupole moment Q (Stone, IAEA, INDC(NDS)-0833, 2021). A site's number counts its element's sites in the structure's order."], "caution": "Some of these results are doubtful; see the notes after them.", "structure": {"cell": {"a": 3.784, "b": 11.869, "c": 10.815}, "sites": [["Ni", "4c", 0, 0.338, 0.25], ["Ni", "8f", 0, 0.1585, 0.1348], ["Ni", "8f", 0, 0.4819, 0.6353], ["Al", "4a", 0, 0, 0], ["Al", "8f", 0, 0.3315, 0.0192], ["Si", "4c", 0, 0.7116, 0.25], ["Si", "4c", 0, 0.9602, 0.25]], "relaxed_in": "r²SCAN", "starting_structure": "a guess, made by putting other elements into a known structure and scaling its cell"}, "values": {"sites": {"Ni1": {"Vzz_1e21_V_per_m2": 3.3, "asymmetry": 0.93, "isotope": "61Ni", "quadrupole_coupling_size_MHz": 12.9, "highest_NQR_line_MHz": 7.33}, "Ni2": {"Vzz_1e21_V_per_m2": -1.65, "asymmetry": 0.99, "isotope": "61Ni", "quadrupole_coupling_size_MHz": 6.48, "highest_NQR_line_MHz": 3.73}, "Ni3": {"Vzz_1e21_V_per_m2": -1.4, "asymmetry": 0.64, "isotope": "61Ni", "quadrupole_coupling_size_MHz": 5.48, "highest_NQR_line_MHz": 2.92}, "Al1": {"Vzz_1e21_V_per_m2": 4.21, "asymmetry": 0.23, "Vzz_axis": "at 79° to its shortest bond (to Ni)", "isotope": "27Al", "quadrupole_coupling_size_MHz": 14.9, "highest_NQR_line_MHz": 4.43}, "Al2": {"Vzz_1e21_V_per_m2": -2.28, "asymmetry": 0.28, "Vzz_axis": "towards a neighbouring Ni", "isotope": "27Al", "quadrupole_coupling_size_MHz": 8.07, "highest_NQR_line_MHz": 2.38}, "Si1": {"Vzz_1e21_V_per_m2": -5.12, "asymmetry": 0.15}, "Si2": {"Vzz_1e21_V_per_m2": -4.5, "asymmetry": 0.08}}}, "ground_state": {"method": "r²SCAN", "program": "our DFT code", "energy_above_hull_meV_per_atom": 30, "magnetic_order": "none"}, "notes_on_the_results": {"notes": ["By Löwdin's projections, Al1's p orbital along the axis of Vzz holds 0.63 electrons, and the two across it 0.87 each on average; Al2's p orbital along the axis of Vzz holds 0.87 electrons, and the two across it 0.73 each on average. These counts move charge from anions to cations, so they compare only between sites with like neighbours, and to about 0.03 electron. In our tests such counts followed large changes of a gradient, but not always those of about 10%.", "The gradient at Ni1, Ni2 and Ni3 is less sure than the known error says. In our repeats of gradients over 0.3 × 10²¹ V/m² that passed our other checks, our DFT code's and VASP's sizes differed by over a quarter at 17 of 48 sites of Ni and 12 of 44 of Ir, against 4% of all others.", "At Ni1, Ni2, Ni3, Si1 and Si2, a coarser mesh of k-points may change the gradient by up to a quarter, or by 0.04 × 10²¹ V/m² where it is small.", "Where the asymmetry is near 1, Vzz's sign and axis say little."]}, "run_times": {"this_property": ["Our DFT code, r²SCAN single point with electric field gradients, 2 runs (20 atoms): 22 s (432 k-points) and 54 s (768 k-points) on 16 vCPUs.", "Our DFT code, r²SCAN single point (20 atoms, 432 k-points): 41 s on 16 vCPUs (Intel Xeon).", "Together these used 31 vCPU-minutes."]}}